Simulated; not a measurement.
{"formula": "TaIrPd2", "space_group": "Amm2", "property": "relaxed structure and formation energy", "method": {"name": "r²SCAN", "program": "dft", "known_error": "On alloys and other crystals with few anions or none in our tests, it missed measured formation enthalpies by 0.05 eV per atom and volumes by 1.5% on average. Its competing phases and elements may have used any of our builds. Put on one zero, their energies agreed within 0.13 meV per atom in nine of ten, but about one magnetic run in fifty ended in another state."}, "notes": ["A learned potential took the relaxation's first steps, and DFT finished it. No distortion of lower symmetry was looked for, except any that an order of spins or orbitals brings, so the crystal may be unstable against one.", "The values with spin–orbit coupling rest on a further run, with no atom moved. All the others leave it out.", "The hull is built from a list of measured and predicted phases of these elements, in the same method. Most of those were relaxed by a learned potential and then loosely by DFT, which in a few left the potential's cell as it was.", "In our tests the cohesive energies of 22 transition metals missed by 0.4 eV per atom on average, and a compound carries its elements' errors in proportion.", "The states at the Fermi level are averaged over about 0.1 eV.", "A label such as Ta1 counts that element's sites, in the structure's order.", "The formation energy is relative to bcc Ta, fcc Ir and fcc Pd (ferromagnetic in r²SCAN, unlike the real metal; the moments lower that metal by about 10 meV per Pd atom).", "Our list of phases has no other structure of this formula, so none was compared."], "values": {"formation_energy_eV_per_atom": -0.521, "energy_above_hull_meV_per_atom": 50, "cohesive_energy_eV_per_atom": 6.34, "band_gap_eV": 0.0, "states_at_fermi_level_per_eV_per_atom": 0.33, "unenhanced_sommerfeld_coefficient_mJ_per_K2_per_mol_of_atoms": 0.79, "density_g_per_cm3": 16.16, "volume_Å3_per_atom": 15.05, "magnetic_order": "none", "formation_energy_with_spin_orbit_eV_per_atom": -0.523, "band_gap_with_spin_orbit_eV": 0.0, "states_at_fermi_level_with_spin_orbit_per_eV_per_atom": 0.33, "dimensions_of_bonding": 3, "is_polar": true, "nearest_neighbours_Å": {"Ta–Ir": 2.74, "Ta–Pd": 2.74, "Ir–Pd": 2.75, "Pd–Pd": 2.75}, "neighbours": {"Ta1": "8 Pd (2 at 2.74, 4 at 2.80 and 2 at 2.81 Å) and 4 Ir at 2.75 Å [anticuboctahedron]", "Ta2": "4 Ir (2 at 2.74 and 2 at 2.80 Å) and 8 Pd (4 at 2.74, 2 at 2.80 and 2 at 2.81 Å) [anticuboctahedron]", "Pd1": "4 Ir at 2.75 Å, 4 Pd (2 at 2.76 and 2 at 2.77 Å) and 4 Ta (2 at 2.80 and 2 at 2.81 Å) [anticuboctahedron]", "Pd2": "4 Pd at 2.75 Å, 4 Ir (2 at 2.76 and 2 at 2.77 Å) and 4 Ta (2 at 2.80 and 2 at 2.81 Å) [anticuboctahedron]", "Pd3": "4 Ta (3 at 2.74 and 1 at 2.80 Å), 6 Pd at 2.75 to 2.82 Å and 2 Ir at 2.78 Å [anticuboctahedron]", "Ir": "4 Ta (1 at 2.74, 2 at 2.75 and 1 at 2.80 Å), 6 Pd at 2.75 to 2.78 Å and 2 Ir at 2.76 and 2.85 Å [anticuboctahedron]"}, "shortest_distances_of_other_pairs_Å": {"Ta–Ta": 3.79}, "lowest_mixture_of_other_formulas": [{"formula": "TaPd3", "space_group": "I4/mmm", "share_of_atoms": 0.667, "formation_energy_eV_per_atom": -0.481, "structure_is_from": "the Materials Project"}, {"formula": "TaIr3", "space_group": "Pm-3m", "share_of_atoms": 0.333, "formation_energy_eV_per_atom": -0.751, "structure_is_from": "the Materials Project"}], "energy_above_that_mixture_meV_per_atom": 50}, "structure": {"cell": {"a": 4.495, "b": 5.613, "c": 9.545}, "sites": [["Ta", "2a", 0, 0, 0], ["Ta", "2b", 0.5, 0, 0.3196], ["Pd", "2a", 0, 0, 0.4949], ["Pd", "2b", 0.5, 0, 0.825], ["Pd", "4d", 0, 0.2488, 0.7459], ["Ir", "4e", 0.5, 0.2463, 0.5742]], "relaxed_in": "r²SCAN", "before_relaxation": {"source": "a guess, made by putting other elements into a structure that a learned potential had relaxed, and scaling its cell", "space_group": "Amm2", "cell": {"a": 4.524, "b": 5.743, "c": 9.691}, "sites": [["Ta", "2a", 0, 0, 0], ["Ta", "2b", 0.5, 0, 0.3291], ["Pd", "2a", 0, 0, 0.5003], ["Pd", "2b", 0.5, 0, 0.8284], ["Pd", "4d", 0, 0.2395, 0.7533], ["Ir", "4e", 0.5, 0.2412, 0.5851]]}}, "notes_on_the_results": {"notes": ["No lower state came from starting with parallel or opposed spins."]}, "run_times": {"relaxation_and_ground_state": ["The learned potential PET-MAD, first guess at the structure, which DFT may not use (8 atoms): 12 s on 4 vCPUs (AMD EPYC).", "r²SCAN single point, 8 runs (8 atoms): from 13 s (256 k-points, light settings) to 28 s (256 k-points, spin-polarised, light settings) on 4 vCPUs (AMD EPYC), summing to 2.6 min.", "r²SCAN single point, 4 runs (16 atoms, spin-polarised, light settings): from 13 s (128 k-points) to 19 s (180 k-points) on 16 vCPUs (AMD EPYC), summing to 65 s.", "r²SCAN relaxation (8 atoms, 300 k-points, 5 steps): 11 s on 16 vCPUs (AMD EPYC).", "r²SCAN single point with band energies (8 atoms, 360 k-points, bands at 311 k-points): 14 s on 16 vCPUs (AMD EPYC).", "r²SCAN single point with density of states (8 atoms, 150 k-points, 1,200-point k-mesh for the density of states): 30 s on 4 vCPUs (AMD EPYC).", "r²SCAN+SOC single point with density of states (8 atoms, 150 k-points, 1,200-point k-mesh for the density of states): 38 s on 16 vCPUs (AMD EPYC).", "Together these used 47 vCPU-minutes."]}}